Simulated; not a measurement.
{"formula": "AgTe", "space_group": "C2/m", "property": "plasma frequency and Fermi velocity", "method": {"name": "r²SCAN+rVV10", "program": "The DFT code and BoltzTraP2 26.3.1", "known_error": "In our tests on 28 metals, its plasma frequencies missed the measured ones by 13% in the median and were mostly too high, most of all in the magnets Fe and FeSn, at 1.7 and 2.6 times the measured."}, "notes": ["BoltzTraP2 interpolated the bands from 1614 irreducible k-points. The sums over the Fermi surface are at 300 K, without spin–orbit coupling. The plasma frequency is Drude's, unscreened. All electrons are taken to have one mean free path λ, which isn't calculated. Correlations that make electrons heavier are left out."], "structure": {"cell": {"a": 12.631, "b": 4.036, "c": 4.132, "beta": 105.54}, "sites": [["Ag", "4i", 0.1667, 0, 0.0213], ["Te", "4i", 0.3862, 0, 0.5154]], "relaxed_in": "r²SCAN+rVV10", "starting_structure": "a calculated one from the Alexandria database"}, "values": {"plasma_frequency_eV": 3.95, "rms_fermi_velocity_1e5_m_per_s": 6.96, "resistivity_times_mean_free_path_1e-16_ohm_m2": 23.2, "lowest_plasma_frequency_eV": 3.29, "highest_plasma_frequency_eV": 4.61, "resistivity_times_mean_free_path_along_best_axis_1e-16_ohm_m2": 19.6, "resistivity_times_mean_free_path_along_worst_axis_1e-16_ohm_m2": 30.1}, "ground_state": {"method": "r²SCAN+rVV10", "program": "dft", "energy_above_hull_meV_per_atom": 107, "magnetic_order": "none"}, "notes_on_the_results": {"notes": ["The plasma frequency is 4.61 eV at 12° from a, 3.85 along b and 3.29 at 12° from the normal to the ab plane, with a root mean square of 3.95. On their own k-mesh, these sums have 0.31 states per eV and atom at the Fermi level.", "The resistivity times λ is 19.6 × 10⁻¹⁶ Ω m² at 9° from [10−1], 22.3 along b and 30.1 at 25° from the normal to the ab plane, with a harmonic mean of 23.2.", "The remaining notes are on the crystal's structure and ground state.", "Another structure of this formula, a measured one (COD 9003495) in space group Pnma, lies 98 meV per atom below the crystal."]}, "run_times": {"this_property": ["r²SCAN+rVV10 single point with band energies (4 atoms, 450 k-points, bands at 216 k-points): 25 s on 4 vCPUs (Intel Xeon).", "r²SCAN+rVV10 single point with band energies, 4 runs (4 atoms, 450 k-points): from 8 s (bands at 320 k-points) to 14 s (bands at 1,614 k-points) on 16 vCPUs (Intel Xeon), summing to 45 s.", "BoltzTraP2, band interpolation and Boltzmann transport, 3 runs (4 atoms, 4 bands): from 8 s (216 irreducible k-points) to 17 s (1,614 irreducible k-points) on 4 vCPUs (AMD EPYC), summing to 34 s.", "Together these used 16 vCPU-minutes."]}}